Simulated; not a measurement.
{"formula": "Ti2CoAs", "space_group": "P2_1/m", "property": "relaxed structure and formation energy", "method": {"name": "r²SCAN", "program": "dft", "known_error": "On magnetic metals in our tests, it missed measured formation enthalpies by 0.08 eV per atom and volumes by 2% on average. Its competing phases and elements may have used any of our builds. Put on one zero, their energies agreed within 0.13 meV per atom in nine of ten, but about one magnetic run in fifty ended in another state."}, "notes": ["A learned potential took the relaxation's first steps, and DFT finished it. No distortion of lower symmetry was looked for, except any that an order of spins or orbitals brings, so the crystal may be unstable against one.", "The hull is built from a list of measured and predicted phases of these elements, in the same method. Most of those were relaxed by a learned potential and then loosely by DFT, which in a few left the potential's cell as it was.", "In our tests the cohesive energies of 22 transition metals missed by 0.4 eV per atom on average, and a compound carries its elements' errors in proportion.", "The states at the Fermi level are averaged over about 0.1 eV.", "A label such as Ti1 counts that element's sites, in the structure's order.", "The formation energy is relative to ω-Ti (lower in r²SCAN than its usual form), ferromagnetic fcc Co (lower in r²SCAN than its usual form) and black As (not its usual form).", "Our list of phases has no other structure of this formula, so none was compared.", "r²SCAN puts the magnetic metals Cr, Fe and Co too low in energy beside many of their compounds, so one that has been made can seem unstable, most of all where that element is among its competing phases. In our tests, the formation energies of CoSb, Co₂P, Zr₂Co, HfCo₂, FeGe, FeSi and Cr₃Si lay about 0.1 to 0.2 eV per atom above measured ones, but those of Pt's alloys with Cr or Fe (CrPt₃, FePt, FePt₃ and Fe₃Pt) lay about as far below."], "caution": "Some of these results are doubtful; see the notes after them.", "structure": {"cell": {"a": 5.013, "b": 3.542, "c": 7.044, "beta": 109.05}, "sites": [["Ti", "2e", 0.1866, 0.25, 0.4112], ["Ti", "2e", 0.7445, 0.25, 0.9414], ["Co", "2e", 0.1206, 0.25, 0.7923], ["As", "2e", 0.6216, 0.25, 0.2905]], "relaxed_in": "r²SCAN", "before_relaxation": {"source": "a calculated one from the Alexandria database", "space_group": "P2_1/m", "cell": {"a": 5.045, "b": 3.591, "c": 7.031, "beta": 110.11}, "sites": [["Ti", "2e", 0.1908, 0.25, 0.4122], ["Ti", "2e", 0.743, 0.25, 0.9389], ["Co", "2e", 0.1248, 0.25, 0.7964], ["As", "2e", 0.6237, 0.25, 0.2914]]}}, "values": {"formation_energy_eV_per_atom": -0.67, "energy_above_hull_meV_per_atom": 113, "cohesive_energy_eV_per_atom": 4.91, "band_gap_eV": 0.0, "states_at_fermi_level_per_eV_per_atom": 0.64, "unenhanced_sommerfeld_coefficient_mJ_per_K2_per_mol_of_atoms": 1.51, "density_g_per_cm3": 6.45, "volume_Å3_per_atom": 14.78, "magnetic_order": "antiferromagnetic", "kind_of_order_is_decided_in_this_method": false, "net_moment_μB_per_formula_unit": 0.0, "dimensions_of_bonding": 3, "is_polar": false, "nearest_neighbours_Å": {"Co–As": 2.37, "Ti–Co": 2.44}, "neighbours": {"Ti1": "3 Co (2 at 2.47 and 1 at 2.81 Å), 4 As (1 at 2.59 and 3 at 2.68 Å) and 9 Ti at 3.12 to 3.54 Å", "Ti2": "4 Co (1 at 2.44, 2 at 2.51 and 1 at 2.96 Å), 3 As (2 at 2.69 and 1 at 2.72 Å) and 7 Ti at 3.00 to 3.34 Å", "Co": "2 As at 2.37 Å and 7 Ti (5 at 2.44 to 2.51 and 2 at 2.81 to 2.96 Å)", "As": "2 Co at 2.37 Å and 7 Ti at 2.59 to 2.72 Å"}, "shortest_distances_of_other_pairs_Å": {"Co–Co": 3.54}, "lowest_mixture_of_other_formulas": [{"formula": "Ti12As7", "space_group": "P-6", "share_of_atoms": 0.396, "formation_energy_eV_per_atom": -0.997, "structure_is_from": "our own calculations"}, {"formula": "TiCoAs", "space_group": "F-43m", "share_of_atoms": 0.312, "formation_energy_eV_per_atom": -0.859, "structure_is_by_analogy": true}, {"formula": "TiCo", "space_group": "Pm-3m", "share_of_atoms": 0.292, "formation_energy_eV_per_atom": -0.408, "structure_is_from": "the Materials Project"}], "energy_above_that_mixture_meV_per_atom": 113}, "notes_on_the_results": {"notes": ["Through its 4 As, Ti1 shares edges with 5 Ti, and corners with 14 Ti (Ti–As–Ti 74 to 156°). Through its 3 As, Ti2 shares edges with 3 Ti, and corners with 12 Ti (Ti–As–Ti 74 to 156°). That count leaves out Co.", "The magnetic order is undecided, since the lowest states are too close to rank with confidence. DFT often gives a metal weak moments that the real one lacks, so this one's may not be real."]}, "run_times": {"relaxation_and_ground_state": ["The learned potential PET-OMat, first guess at the structure, which DFT may not use (8 atoms): 9 s on 4 vCPUs (AMD EPYC).", "r²SCAN single point, 9 runs (8 atoms): from 21 s (270 k-points, light settings) to 72 s (270 k-points, spin-polarised, light settings) on 4 vCPUs (Intel Xeon), summing to 4.5 min.", "r²SCAN single point, 13 runs: from 8 s (8 atoms, 756 k-points) to 61 s (16 atoms, 384 k-points, spin-polarised) on 16 vCPUs (AMD EPYC), summing to 5.6 min.", "r²SCAN relaxation, 2 runs (8 atoms, 324 k-points): 7 s (2 steps) and 11 s (6 steps) on 16 vCPUs (AMD EPYC).", "r²SCAN single point with band energies (16 atoms, 384 k-points, bands at 533 k-points, spin-polarised): 2.0 min on 16 vCPUs (AMD EPYC).", "Together these used 2.4 vCPU-hours."]}}